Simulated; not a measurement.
{"formula": "Mg2VPt3Sb3", "space_group": "Cc", "property": "Mössbauer parameters", "of": {"nucleus": "121Sb"}, "method": {"name": "r²SCAN", "program": "dft", "known_error": "In our tests its isomer shifts missed 16 measured ones by 0.5 mm/s on average, and its quadrupole couplings missed 83 measured ones of various elements, three of them Sb's, by 10% in the median."}, "notes": ["The parameters are for atoms at rest. Velocities are for the γ ray of 37.13 keV. The coupling is eQVzz, for the ground level's tabulated quadrupole moment Q of −543 mb (Stone, IAEA, INDC(NDS)-0833, 2021). A site's number counts its element's sites in the structure's order.", "The isomer shift is against InSb, from the density at the nucleus by a straight line that is fitted to the measured shifts of 16 sites. In our tests that line put InSb itself at +0.47 mm/s, and not at zero. How well it ranks similar crystals hasn't been tested.", "Spin–orbit coupling is left out, which can move the gradients at and beside Pt and Sb. In our tests it moved some heavy elements' by next to nothing, and Bi's in Bi₂Se₃ by over half.", "Where the asymmetry is near 1, the signs and Vzz's axis say little."], "caution": "The crystal's structure or ground state is in some doubt; see the notes after the results.", "values": {"sites": {"Sb1": {"isomer_shift_mm_per_s": 1.9, "quadrupole_coupling_mm_per_s": 1.3, "Vzz_1e21_V_per_m2": -2.96, "asymmetry": 0.84, "Vzz_axis": "at 83° to its shortest bond (to Pt)"}, "Sb2": {"isomer_shift_mm_per_s": 1.95, "quadrupole_coupling_mm_per_s": -0.93, "Vzz_1e21_V_per_m2": 2.11, "asymmetry": 0.57, "Vzz_axis": "towards a neighbouring Pt"}, "Sb3": {"isomer_shift_mm_per_s": 1.98, "quadrupole_coupling_mm_per_s": -1.44, "Vzz_1e21_V_per_m2": 3.28, "asymmetry": 0.05, "Vzz_axis": "at 14° to its shortest bond (to Pt)"}}, "mean_isomer_shift_mm_per_s": 1.94}, "structure": {"cell": {"a": 7.618, "b": 13.183, "c": 7.64, "beta": 109.54}, "sites": [["Mg", "4a", 0, 0.0834, 0], ["Mg", "4a", 0.007, 0.2516, 0.5005], ["V", "4a", 0.0068, 0.4177, 0.0029], ["Pt", "4a", 0.3596, 0.4159, 0.1205], ["Pt", "4a", 0.3882, 0.2385, 0.6218], ["Pt", "4a", 0.3927, 0.0727, 0.1383], ["Sb", "4a", 0.2445, 0.0839, 0.7575], ["Sb", "4a", 0.2592, 0.2444, 0.2501], ["Sb", "4a", 0.2619, 0.4112, 0.7482]], "relaxed_in": "r²SCAN", "starting_structure": "a calculated one from the Open Quantum Materials Database"}, "ground_state": {"method": "r²SCAN", "program": "dft", "energy_above_hull_meV_per_atom": 5, "magnetic_order": "none"}, "notes_on_the_results": {"notes": ["By Löwdin's projections, Sb1's valence shell holds 1.68 s and 3.91 p electrons, of which the p orbital along the axis of Vzz holds 1.33 electrons, and the two across it 1.29 each on average; Sb2's valence shell holds 1.68 s and 3.91 p electrons, of which the p orbital along the axis of Vzz holds 1.30 electrons, and the two across it 1.31 each on average; Sb3's valence shell holds 1.68 s and 3.92 p electrons, of which the p orbital along the axis of Vzz holds 1.28 electrons, and the two across it 1.32 each on average. These counts move charge from anions to cations, so they compare only between sites with like neighbours, and to about 0.03 electron. In our tests an imbalance of under 0.2 electron followed the gradient poorly. In a few test crystals an s electron was worth about −19 mm/s of shift, and a p electron +1.", "The remaining notes are on the crystal's structure and ground state.", "The ground state's band edges weren't searched for again with spin–orbit coupling, so its gap with that may be too wide.", "Without spin–orbit coupling, a narrow gap in r²SCAN of a compound of Sb, Te, Hg or Tl can be too wide as well as too narrow."]}, "run_times": {"this_property": ["r²SCAN single point with electric field gradients (18 atoms, 96 k-points): 22 s on 16 vCPUs (Intel Xeon).", "r²SCAN single point (18 atoms, 96 k-points): 39 s on 16 vCPUs (Intel Xeon).", "Together these used 16 vCPU-minutes."]}}